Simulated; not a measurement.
{"material": "LaAlO₃/AgTa₀.₅Sb₀.₅O₃ on LSAT(001)", "family": "junctions of perovskite oxides", "design": {"substrate": "LSAT", "face": "001", "first": "LaAlO3", "second": "AgTa0.5Sb0.5O3"}, "junction": "LaAlO₃/AgTa₀.₅Sb₀.₅O₃ on LSAT(001)", "structure": "perovskite", "substrate": "LSAT", "face": "(001)", "method": {"program": "dft", "version": "0.2.0 for most permittivities and relaxations of superlattices", "settings": "PAW at 520 eV. Each layer is relaxed in r²SCAN as a strained bulk crystal. Its band edges are those of a dielectric-dependent hybrid, which is PBE0 with its share of exact exchange set once to the inverse of the layer's electronic permittivity in r²SCAN. r²SCAN adds the shifts from a finer k-mesh and from spin–orbit coupling. The potentials at the atoms of an r²SCAN superlattice line up the two layers, whose middles are held while the interfaces relax, and the barriers are the mean of its two interfaces'."}, "check_against_measurements": {"summary": "The barrier for holes was compared with five measured junctions (Schafranek et al., 2011; Treske et al., 2015; Baniecki et al., 2017; Kim et al., 2019; Hoffmann et al., 2026), which are too few for a verdict. Two of the five are photoemission values that their authors think 0.3 and 0.4 eV too small, and two more junctions were left out since laboratories disagree. Its mean error was 0.58 eV in a value, more than the measured values' mean size of 0.34 eV, and 0.43 eV in a change between two junctions, which beats predicting no change (0.73 eV) only through one of the five. Two barriers calculated as 1.1 eV were measured as 0.16 and 0.30 eV, and one calculated as −0.54 eV as 0.15 eV. HSE06, which hadn't been chosen beforehand, did better on the same five, with 0.37 eV in a value and 0.16 eV in a change. The barrier for electrons did worse than predicting no change, with a mean error of 1.2 eV on six junctions, whose values were derived from valence offsets and gaps, or from tunnelling fits that their authors call underestimates (Kim et al., 2017 and 2019; Cho et al., 2021). Alloys and the gaps are unchecked.", "properties": {"barrier for holes": {"bar": "missed, with too few cases, an error in a change of 0.43 eV, against a bar of 0.35 and 0.73 for predicting no change, and an error in a value of 0.58 eV, against a bar of 0.17", "least_change_taken_as_resolved": "0.75 eV"}}, "failed": {"barrier for electrons": "an error in a change of 0.83 eV, against a bar of 0.13 and 0.27 for predicting no change"}}, "warnings": "An alloy is one small ordered cell, the interfaces are undoped, and the atoms don't vibrate. Whether a layer could be grown, or would relax its strain, separate or take another structure, is untested. Each bulk layer keeps a centre of inversion, so a ferroelectric is calculated unpolarised. The superlattice's free planes can polarise. In five junctions with a titanate, barring their moves in the plane changed the r²SCAN line-up by up to 0.05 eV. Relaxed in the DFT code's r²SCAN, eleven alloys' lattice constants lay from 0.1% below to 0.8% above the interpolated ones, so an alloy's strains can be out by that much. Two B cations in equal amounts are in rock-salt order, whose gap may be far from a random alloy's. The layers share an AO plane at one interface and a BO₂ plane at the other, and the barriers are the mean of the two. Those planes leave no charge even where the cations' valences differ, so any electron gas is left out.", "definitions": "The barrier for electrons is the second layer's conduction edge less the first's, and that for holes is the first's valence edge less the second's. Of the four methods, the last is the result, and the only one that the check against measurements speaks of. The substrate only sets the lattice in the plane. Strain is positive under tension, against a lattice that in an alloy is interpolated linearly between calculated ones.", "barriers_from_the_first_layer_into_the_second_eV": {"r²SCAN": {"electrons": -1.289, "holes": -0.219}, "HSE06": {"electrons": -1.132, "holes": -0.097}, "dielectric-dependent hybrid": {"electrons": -1.287, "holes": -0.326}, "that hybrid with spin–orbit coupling": {"electrons": -1.291, "holes": -0.383}}, "calculated_alignment": "straddling (type I)", "layers": [{"material": "LaAlO₃", "is_an_ordered_model_of_an_alloy": false, "strains_along_the_cell_vectors_in_the_plane_percent": [1.86, 1.86], "principal_strains_in_the_plane_percent": [1.86, 1.86], "strain_along_the_growth_percent": -1.51, "mean_bonds_A": {"Al–O": 1.919}, "mean_B_O_B_angles_degrees": {"in the plane": 170.5, "across the plane": 165.8}, "electronic_permittivity_r2scan": 4.39, "share_of_exact_exchange": 0.228, "orbitals_of_the_edges_r2scan": {"valence": {"O 2p": 0.943, "La 5p": 0.005, "La 5d": 0.046}, "conduction": {"O 2s": 0.054, "O 2p": 0.026, "La 5d": 0.884, "La 4f": 0.033}}, "gap_eV": {"r²SCAN": 3.996, "HSE06": 4.895, "dielectric-dependent hybrid": 5.447, "that hybrid with spin–orbit coupling": 5.449}, "structure_before_relaxing_A": {"symbols": ["O", "O", "O", "O", "O", "O", "O", "O", "O", "O", "O", "O", "Al", "Al", "Al", "Al", "La", "La", "La", "La"], "cell": [[5.463, 0.0, 0.0], [0.0, 5.463, 0.0], [0.0, 0.0, 7.500398]], "positions": [[1.229175, 1.502325, -0.187521], [3.960675, 1.229175, 0.187521], [1.502325, 4.233825, -0.187521], [4.233825, 3.960675, 0.187521], [0.273135, 0.0, 1.875099], [2.458365, 2.7315, 1.875099], [1.229175, 1.502325, 3.937719], [3.960675, 1.229175, 3.562678], [1.502325, 4.233825, 3.937719], [4.233825, 3.960675, 3.562678], [-0.273135, 0.0, 5.625298], [3.004635, 2.7315, 5.625298], [0.0, 0.0, 0.0], [2.7315, 2.7315, 0.0], [0.0, 0.0, 3.750199], [2.7315, 2.7315, 3.750199], [2.7315, 0.0, 1.875099], [0.0, 2.7315, 1.875099], [2.7315, 0.0, 5.625298], [0.0, 2.7315, 5.625298]]}, "structure_after_relaxing_A": {"symbols": ["O", "O", "O", "O", "O", "O", "O", "O", "O", "O", "O", "O", "Al", "Al", "Al", "Al", "La", "La", "La", "La"], "cell": [[5.463, 0.0, 0.0], [0.0, 5.463, 0.0], [0.0, 0.0, 7.469454]], "positions": [[1.365302, 1.366309, 7.308407], [4.096802, 1.365191, 0.161047], [1.366198, 4.097809, 7.308407], [4.097698, 4.096691, 0.161047], [0.232575, 0.000103, 1.867364], [2.498925, 2.731603, 1.867364], [1.365302, 1.366309, 3.895774], [4.096802, 1.365191, 3.57368], [1.366198, 4.097809, 3.895774], [4.097698, 4.096691, 3.57368], [5.230425, -0.000103, 5.602091], [2.964075, 2.731397, 5.602091], [0.0, 0.0, 0.0], [2.7315, 2.7315, 0.0], [0.0, 0.0, 3.734727], [2.7315, 2.7315, 3.734727], [2.729962, -0.000372, 1.867364], [0.001538, 2.731128, 1.867364], [2.733038, 0.000372, 5.602091], [-0.001538, 2.731872, 5.602091]]}}, {"material": "AgTa₀.₅Sb₀.₅O₃", "is_an_ordered_model_of_an_alloy": true, "strains_along_the_cell_vectors_in_the_plane_percent": [-1.35, -1.35], "principal_strains_in_the_plane_percent": [-1.35, -1.35], "strain_along_the_growth_percent": 0.76, "mean_bonds_A": {"Ta–O": 1.982, "Sb–O": 1.973}, "mean_B_O_B_angles_degrees": {"in the plane": 157.2, "across the plane": 163.8}, "electronic_permittivity_r2scan": 5.12, "share_of_exact_exchange": 0.195, "orbitals_of_the_edges_r2scan": {"valence": {"O 2p": 0.416, "Ag 4d": 0.579}, "conduction": {"O 2s": 0.287, "O 2p": 0.061, "Ta 5s": 0.005, "Ta 6s": 0.094, "Sb 5s": 0.089, "Ag 5s": 0.456, "Ag 4d": 0.005}}, "gap_eV": {"r²SCAN": 2.488, "HSE06": 3.665, "dielectric-dependent hybrid": 3.833, "that hybrid with spin–orbit coupling": 3.774}, "structure_before_relaxing_A": {"symbols": ["O", "O", "O", "O", "O", "O", "O", "O", "O", "O", "O", "O", "Ta", "Sb", "Sb", "Ta", "Ag", "Ag", "Ag", "Ag"], "cell": [[5.463, 0.0, 0.0], [0.0, 5.463, 0.0], [0.0, 0.0, 7.89533]], "positions": [[1.229175, 1.502325, -0.197406], [3.960675, 1.229175, 0.197406], [1.502325, 4.233825, -0.197406], [4.233825, 3.960675, 0.197406], [0.273118, 0.0, 1.973832], [2.458382, 2.7315, 1.973832], [1.502325, 1.229175, 4.145071], [4.233825, 1.502325, 3.750259], [1.229175, 3.960675, 4.145071], [3.960675, 4.233825, 3.750259], [-0.273118, 0.0, 5.921497], [3.004618, 2.7315, 5.921497], [0.0, 0.0, 0.0], [2.7315, 2.7315, 0.0], [0.0, 0.0, 3.947665], [2.7315, 2.7315, 3.947665], [2.7315, 0.0, 1.973832], [0.0, 2.7315, 1.973832], [2.7315, 0.0, 5.921497], [0.0, 2.7315, 5.921497]]}, "structure_after_relaxing_A": {"symbols": ["O", "O", "O", "O", "O", "O", "O", "O", "O", "O", "O", "O", "Ta", "Sb", "Sb", "Ta", "Ag", "Ag", "Ag", "Ag"], "cell": [[5.463, 0.0, 0.0], [0.0, 5.463, 0.0], [-0.003101, 0.093784, 7.890731]], "positions": [[1.13144, 1.697725, 7.688769], [3.857286, 1.134114, 0.20002], [1.602613, 4.422671, 7.690711], [4.328459, 3.859059, 0.201962], [0.280075, 0.023862, 1.975374], [2.449875, 2.75453, 1.969992], [1.595409, 1.174451, 4.147328], [4.335663, 1.644278, 3.745346], [1.124236, 3.912506, 4.145385], [3.864491, 4.382333, 3.743403], [5.179825, 0.069922, 5.915357], [3.010025, 2.802254, 5.920739], [0.0, 0.0, -0.0], [2.7315, 2.7315, -0.0], [-0.00155, 0.046892, 3.945366], [2.72995, 2.778392, 3.945366], [2.716392, 0.03105, 1.977126], [0.013558, 2.747342, 1.968239], [2.743508, 0.062734, 5.913605], [-0.016658, 2.809443, 5.922492]]}}], "superlattice": {"thicknesses_A": {"AgTa₀.₅Sb₀.₅O₃": 21.7, "LaAlO₃": 24.3}, "atoms_held": [1, 3, 6, 8, 11, 14, 17, 20, 23, 26, 29, 31, 34, 36, 39, 42, 45, 48, 51, 53, 56, 59, 63, 66, 70, 73, 76, 79, 82, 85, 89, 92, 95, 98, 102, 105, 108, 111, 115, 118], "structure_before_relaxing_A": {"symbols": ["O", "O", "O", "O", "O", "O", "O", "O", "O", "O", "O", "O", "O", "O", "O", "O", "O", "O", "O", "O", "O", "O", "O", "O", "O", "O", "O", "O", "O", "O", "O", "O", "O", "Ta", "Ta", "Ta", "Sb", "Sb", "Sb", "Sb", "Sb", "Ta", "Ta", "Ta", "Ag", "Ag", "Ag", "Ag", "Ag", "Ag", "Ag", "Ag", "Ag", "Ag", "Ag", "O", "O", "O", "O", "O", "O", "O", "O", "O", "O", "O", "O", "O", "O", "O", "O", "O", "O", "O", "O", "O", "O", "O", "O", "O", "O", "O", "O", "O", "O", "O", "O", "O", "O", "O", "O", "O", "O", "O", "Al", "Al", "Al", "Al", "Al", "Al", "Al", "Al", "Al", "Al", "Al", "Al", "Al", "La", "La", "La", "La", "La", "La", "La", "La", "La", "La", "La", "La", "La"], "cell": [[5.463, 0.0, 0.0], [0.0, 5.463, 0.0], [-0.008528, 0.257906, 45.975236]], "positions": [[1.126013, 1.861847, 45.773274], [1.13144, 1.697725, 7.688769], [1.128339, 1.791509, 15.5795], [3.854185, 1.227898, 8.090751], [3.851084, 1.321682, 15.981482], [1.597186, 4.586793, 45.775216], [1.602613, 4.422671, 7.690711], [1.599512, 4.516455, 15.581442], [4.325358, 3.952843, 8.092693], [4.322257, 4.046627, 15.983424], [0.280075, 0.023862, 1.975374], [0.276974, 0.117646, 9.866105], [0.273873, 0.21143, 17.756836], [2.449875, 2.75453, 1.969992], [2.446774, 2.848314, 9.860723], [2.443673, 2.942098, 17.751454], [1.595409, 1.174451, 4.147328], [1.592308, 1.268235, 12.038059], [1.589207, 1.362019, 19.92879], [4.335663, 1.644278, 3.745346], [4.332562, 1.738062, 11.636077], [4.329461, 1.831846, 19.526808], [1.124236, 3.912506, 4.145385], [1.121135, 4.00629, 12.036116], [1.118034, 4.100074, 19.926847], [3.864491, 4.382333, 3.743403], [3.86139, 4.476117, 11.634134], [3.858289, 4.569901, 19.524865], [5.179825, 0.069922, 5.915357], [5.176724, 0.163706, 13.806088], [3.010025, 2.802254, 5.920739], [3.006924, 2.896038, 13.81147], [3.003823, 2.989822, 21.702201], [-0.0, -0.0, -0.0], [5.459899, 0.093784, 7.890731], [5.456798, 0.187568, 15.781462], [2.728399, 2.825284, 7.890731], [2.725298, 2.919068, 15.781462], [5.46145, 0.046892, 3.945366], [5.458349, 0.140676, 11.836097], [5.455248, 0.23446, 19.726828], [2.72995, 2.778392, 3.945366], [2.726849, 2.872176, 11.836097], [2.723748, 2.96596, 19.726828], [2.716392, 0.03105, 1.977126], [2.713291, 0.124834, 9.867857], [2.71019, 0.218618, 17.758588], [0.013558, 2.747342, 1.968239], [0.010457, 2.841126, 9.85897], [0.007356, 2.93491, 17.749701], [2.743508, 0.062734, 5.913605], [2.740407, 0.156518, 13.804336], [5.446342, 2.809443, 5.922492], [5.443241, 2.903227, 13.813223], [5.44014, 2.997011, 21.703954], [1.356774, 1.624215, 23.405827], [1.356774, 1.624215, 30.875281], [1.356774, 1.624215, 38.344735], [4.088274, 1.623097, 23.727921], [4.088274, 1.623097, 31.197375], [4.088274, 1.623097, 38.666829], [4.096802, 1.365191, 0.161047], [1.35767, 4.355715, 23.405827], [1.35767, 4.355715, 30.875281], [1.35767, 4.355715, 38.344735], [4.08917, 4.354597, 23.727921], [4.08917, 4.354597, 31.197375], [4.08917, 4.354597, 38.666829], [4.097698, 4.096691, 0.161047], [0.224047, 0.258009, 25.434238], [0.224047, 0.258009, 32.903692], [0.224047, 0.258009, 40.373146], [2.490397, 2.989509, 25.434238], [2.490397, 2.989509, 32.903692], [2.490397, 2.989509, 40.373146], [1.356774, 1.624215, 27.462648], [1.356774, 1.624215, 34.932102], [1.356774, 1.624215, 42.401556], [4.088274, 1.623097, 27.140554], [4.088274, 1.623097, 34.610008], [4.088274, 1.623097, 42.079462], [1.35767, 4.355715, 27.462648], [1.35767, 4.355715, 34.932102], [1.35767, 4.355715, 42.401556], [4.08917, 4.354597, 27.140554], [4.08917, 4.354597, 34.610008], [4.08917, 4.354597, 42.079462], [5.221897, 0.257803, 21.699511], [5.221897, 0.257803, 29.168965], [5.221897, 0.257803, 36.638419], [5.221897, 0.257803, 44.107873], [2.955547, 2.989303, 29.168965], [2.955547, 2.989303, 36.638419], [2.955547, 2.989303, 44.107873], [5.454472, 0.257906, 23.566874], [5.454472, 0.257906, 31.036328], [5.454472, 0.257906, 38.505782], [2.722972, 2.989406, 23.566874], [2.722972, 2.989406, 31.036328], [2.722972, 2.989406, 38.505782], [2.7315, 2.7315, -0.0], [5.454472, 0.257906, 27.301601], [5.454472, 0.257906, 34.771055], [5.454472, 0.257906, 42.240509], [2.722972, 2.989406, 27.301601], [2.722972, 2.989406, 34.771055], [2.722972, 2.989406, 42.240509], [2.721434, 0.257534, 25.434238], [2.721434, 0.257534, 32.903692], [2.721434, 0.257534, 40.373146], [5.45601, 2.989034, 25.434238], [5.45601, 2.989034, 32.903692], [-0.00699, 2.989034, 40.373146], [2.72451, 0.258278, 21.699511], [2.72451, 0.258278, 29.168965], [2.72451, 0.258278, 36.638419], [2.72451, 0.258278, 44.107873], [5.452934, 2.989778, 29.168965], [5.452934, 2.989778, 36.638419], [5.452934, 2.989778, 44.107873]]}, "structure_after_relaxing_A": {"symbols": ["O", "O", "O", "O", "O", "O", "O", "O", "O", "O", "O", "O", "O", "O", "O", "O", "O", "O", "O", "O", "O", "O", "O", "O", "O", "O", "O", "O", "O", "O", "O", "O", "O", "Ta", "Ta", "Ta", "Sb", "Sb", "Sb", "Sb", "Sb", "Ta", "Ta", "Ta", "Ag", "Ag", "Ag", "Ag", "Ag", "Ag", "Ag", "Ag", "Ag", "Ag", "Ag", "O", "O", "O", "O", "O", "O", "O", "O", "O", "O", "O", "O", "O", "O", "O", "O", "O", "O", "O", "O", "O", "O", "O", "O", "O", "O", "O", "O", "O", "O", "O", "O", "O", "O", "O", "O", "O", "O", "O", "Al", "Al", "Al", "Al", "Al", "Al", "Al", "Al", "Al", "Al", "Al", "Al", "Al", "La", "La", "La", "La", "La", "La", "La", "La", "La", "La", "La", "La", "La"], "cell": [[5.463, 0.0, 0.0], [0.0, 5.463, 0.0], [-0.008528, 0.257906, 45.975236]], "positions": [[1.338441, 1.663182, 45.73166], [1.13144, 1.697725, 7.688769], [1.124976, 1.798587, 15.600289], [3.854185, 1.227898, 8.090751], [3.854155, 1.329253, 15.988461], [1.382083, 4.35876, 45.728174], [1.602613, 4.422671, 7.690711], [1.601609, 4.528379, 15.562862], [4.325358, 3.952843, 8.092693], [4.330562, 4.047332, 15.961238], [0.335682, -0.00755, 2.047568], [0.276974, 0.117646, 9.866105], [0.259889, 0.167262, 17.757616], [2.456002, 2.7312, 1.957543], [2.446774, 2.848314, 9.860723], [2.451495, 3.007778, 17.730891], [1.593901, 1.175405, 4.17086], [1.592308, 1.268235, 12.038059], [1.657955, 1.332846, 19.870079], [4.345623, 1.635258, 3.711139], [4.332562, 1.738062, 11.636077], [4.359934, 1.870161, 19.49287], [1.129599, 3.91818, 4.168949], [1.121135, 4.00629, 12.036116], [1.163318, 4.142483, 19.990587], [3.88113, 4.381429, 3.706164], [3.86139, 4.476117, 11.634134], [3.817405, 4.654434, 19.638449], [5.15118, 0.070069, 5.936309], [5.176724, 0.163706, 13.806088], [3.022289, 2.804742, 5.919808], [3.006924, 2.896038, 13.81147], [2.940289, 2.939396, 21.648881], [-0.016499, 0.000238, 0.176523], [5.459899, 0.093784, 7.890731], [5.455706, 0.189687, 15.764302], [2.728399, 2.825284, 7.890731], [2.72702, 2.927593, 15.772356], [5.461156, 0.049212, 4.00776], [5.458349, 0.140676, 11.836097], [5.47426, 0.253935, 19.711922], [2.718174, 2.780203, 3.880354], [2.726849, 2.872176, 11.836097], [2.745116, 2.978806, 19.720302], [2.774232, 0.091856, 1.933101], [2.713291, 0.124834, 9.867857], [2.717965, 0.215281, 17.72965], [0.00704, 2.774215, 1.918186], [0.010457, 2.841126, 9.85897], [0.026325, 2.955416, 17.743216], [2.730767, 0.059215, 5.915573], [2.740407, 0.156518, 13.804336], [5.428296, 2.803844, 5.922494], [5.443241, 2.903227, 13.813223], [5.460281, 2.977027, 21.90512], [1.394732, 1.588764, 23.509068], [1.356774, 1.624215, 30.875281], [1.350869, 1.630136, 38.348496], [4.046388, 1.568374, 23.755982], [4.088274, 1.623097, 31.197375], [4.081853, 1.620424, 38.667721], [4.032145, 1.352091, 0.110964], [1.403526, 4.385743, 23.455969], [1.35767, 4.355715, 30.875281], [1.360737, 4.360885, 38.347452], [4.06852, 4.374631, 23.710165], [4.08917, 4.354597, 31.197375], [4.091047, 4.351789, 38.666823], [4.096, 4.046656, 0.107497], [0.195334, 0.223155, 25.453669], [0.224047, 0.258009, 32.903692], [0.220842, 0.258181, 40.360268], [2.520833, 3.014568, 25.455393], [2.490397, 2.989509, 32.903692], [2.486805, 2.992668, 40.371641], [1.367517, 1.614524, 27.453359], [1.356774, 1.624215, 34.932102], [1.358529, 1.612198, 42.391578], [4.101547, 1.627191, 27.155531], [4.088274, 1.623097, 34.610008], [4.097094, 1.634958, 42.069188], [1.362886, 4.352462, 27.479545], [1.35767, 4.355715, 34.932102], [1.33556, 4.349523, 42.394105], [4.096621, 4.34813, 27.180244], [4.08917, 4.354597, 34.610008], [4.073557, 4.37267, 42.071493], [5.245788, 0.351907, 21.654139], [5.228204, 0.265893, 29.177833], [5.221897, 0.257803, 36.638419], [5.216203, 0.260978, 44.08293], [2.951536, 2.9775, 29.1783], [2.955547, 2.989303, 36.638419], [2.958474, 2.988135, 44.102178], [5.466315, 0.257774, 23.595091], [5.454472, 0.257906, 31.036328], [5.452959, 0.258992, 38.497016], [2.724926, 2.972664, 23.598129], [2.722972, 2.989406, 31.036328], [2.721057, 2.990721, 38.50112], [2.704103, 2.738064, 0.086357], [5.451561, 0.251119, 27.31301], [5.454472, 0.257906, 34.771055], [5.450932, 0.261223, 42.205892], [2.732806, 2.987579, 27.313713], [2.722972, 2.989406, 34.771055], [2.714979, 2.992852, 42.239138], [2.712589, 0.246461, 25.493117], [2.721434, 0.257534, 32.903692], [2.718629, 0.260683, 40.357939], [5.458055, 2.986083, 25.385752], [5.45601, 2.989034, 32.903692], [-0.00873, 2.992577, 40.358394], [2.734043, 0.230428, 21.926763], [2.726584, 0.257131, 29.176331], [2.72451, 0.258278, 36.638419], [2.71474, 0.26594, 44.087088], [5.454035, 2.984981, 29.152481], [5.452934, 2.989778, 36.638419], [5.424029, 2.996037, 44.084556]]}}, "run_times": ["r²SCAN relaxation of a strained layer in the DFT code, 4 runs (20 atoms): 23 to 43 s each on 16 vCPUs (AMD EPYC).", "r²SCAN bands and permittivity of a strained layer in the DFT code, 2 runs (20 atoms): 117 to 460 s each on 16 vCPUs (Intel Xeon).", "r²SCAN, HSE06, dielectric-dependent hybrid and spin–orbit levels of a strained layer in the DFT code, 2 runs (20 atoms): 139 to 187 s each on 16 vCPUs (Intel Xeon).", "r²SCAN relaxation of the superlattice (120 atoms): 323 s on 16 vCPUs (Intel Xeon)."]}